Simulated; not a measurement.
{"formula": "Na3Mn2Br8", "space_group": "C2/m", "property": "magnetic ground state among collinear orders", "method": {"name": "r²SCAN+U+rVV10 (U = 1.7 eV on Mn)", "program": "dft", "known_error": "On oxides and halides with a U in our tests, it told rightly whether a magnet has a net moment or is an antiferromagnet in 158 of 184, missed measured ordered moments by 0.3 μB on average, and gave an order to 10 of 11 that really have none. Its competing phases and elements may have used any of our builds. Put on one zero, their energies agreed within 0.13 meV per atom in nine of ten, but about one magnetic run in fifty ended in another state."}, "notes": ["The moments are spins alone, and a site's is that within a sphere whose radius is about 0.4 of its atom's shortest bond.", "A label such as Br1 counts that element's sites, in the structure's order.", "The polarisation is averaged over about 0.1 eV."], "caution": "Some of these results are doubtful; see the notes after them.", "values": {"magnetic_order": "ferromagnetic", "kind_of_order_is_decided_in_this_method": false, "net_moment_μB_per_formula_unit": 9.0, "magnetisation_T": 0.3, "site_moments_μB": {"Mn": 4.31, "Br1": -0.03, "Br2": -0.06}, "spin_polarisation_at_fermi_level_percent": 100, "whole_band_gap_of_the_insulating_spin_eV": 3.75, "list_of_orders": [{"order": "parallel spins", "energy_meV_per_magnetic_atom": 0}, {"order": "spins opposed in none of the Mn–Mn pairs at 3.97 Å, none at 6.67 Å and half at 6.95 Å", "energy_meV_per_magnetic_atom": 2.4}, {"order": "spins opposed in none of the Mn–Mn pairs at 3.97 Å, none at 6.67 Å and all at 6.95 Å", "energy_meV_per_magnetic_atom": 4.1}, {"order": "spins opposed in all of the Mn–Mn pairs at 3.97 Å, all at 6.67 Å and all at 6.95 Å", "energy_meV_per_magnetic_atom": 9.4}]}, "structure": {"cell": {"a": 13.895, "b": 7.937, "c": 6.668, "beta": 106.89}, "sites": [["Na", "2a", 0, 0, 0], ["Na", "4h", 0, 0.2589, 0.5], ["Mn", "4i", 0.2492, 0, 0.494], ["Br", "4i", 0.1338, 0, 0.7318], ["Br", "4i", 0.3618, 0, 0.2596], ["Br", "8j", 0.1404, 0.2496, 0.2564]], "relaxed_in": "r²SCAN+U+rVV10 (U = 1.7 eV on Mn)", "starting_structure": "a calculated one from the Alexandria database"}, "ground_state": {"method": "r²SCAN+U+rVV10", "program": "dft", "energy_above_hull_meV_per_atom": 77}, "notes_on_the_results": {"notes": ["By their coarse meshes of k-points, the list's energies can be several meV off.", "The magnetic order is undecided, since the lowest states are too close to rank with confidence. One of them has opposed spins and no net moment, and the values are for another.", "This is the lowest state found from 18 collinear starts. The list's distances and energies, per Mn, are from rougher runs with fewer k-points, on the structure relaxed from parallel spins. With the full k-points, and relaxed only where that promised a gain, the best other state of short period (spins opposed in none of the pairs at 3.97 Å, none at 6.67 Å and all at 6.95 Å) lies 4.4 meV per Mn higher. An order that turns over less often, as with two layers up and two down, or unevenly, as with one spin in four, lies closer to parallel spins, at +2.5 meV per Mn with the full k-points, but isn't counted as the best other state. The list leaves out further states, from +13.3 up.", "The electrons with a U may settle in several states, and this is the lowest that a search found in this cell.", "It is a half-metal, with its gap in the minority spin.", "The crystal comes out as a metal with its U, which suits insulators: a U favours moments, and an order of charges or orbitals that would open a gap can be missed."]}}